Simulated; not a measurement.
{"property": "XPS core-level shifts at a defect", "host": "wurtzite GaN", "formula": "GaN", "space_group": "P6_3mc", "defect": "Sb on a site of Ga", "symbol": "Sb_Ga(0)", "charge": 0, "series": ["Core-level shifts of Sb in wurtzite GaN", "Core-level shifts of the host's atoms around a guest on a site of Ga in wurtzite GaN"], "method": "Every value is calculated by DFT, and not measured, in the plane-wave PAW program VASP 6.6.1. The cell has 156 sites, on a lattice from r²SCAN in our DFT code, with one mean-value k-point, a cutoff of 410 eV, a finer grid for the density than usual and the PAW files Ga_d_GW, N and Sb_d_GW. The start is the lowest state of this charge in an earlier search of many sites, shapes and spins, in r²SCAN and HSE06. Its relaxation is in the meta-GGA r²SCAN, as a closed shell. That state's bonds, charges and core levels are used to choose at most three atoms, within 5.5 Å of the defect. On that structure, r²SCAN, the screened hybrid HSE06 and the GGA PBEsol give each one's binding energy as the difference of two total energies (ΔSCF), without and with a whole core hole. Its electron leaves the cell, the valence electrons relax, and the atoms and the other core electrons are held. The hole has no spin, and there is no spin–orbit coupling. Such an energy holds a constant of the PAW file, so only its shift is given, from a reference in the same supercell. Our own code aligns each cell with the perfect one by its far atoms' core levels, and takes out the potential of a charged defect's images, as Kumagai and Oba's point charges (Phys. Rev. B 89, 195205) in the crystal's calculated static permittivity. Bader charges are from critic2, with the smooth valence density summed in the whole density's basins, so they can differ from all-electron ones. The warm-ups start from neutral atoms' density, which in a charged cell draws a harmless warning from VASP's mixer (BRMIX).", "definitions": "A positive shift is to a higher binding energy. It's that between two peaks of one sample, with one Fermi level, in the limit of few defects. A defect that moves the Fermi level also moves all the peaks together, which isn't counted. A charged defect's own potential is counted, with no screening by free carriers or by a nearby defect of the other sign. The initial-state part is from the Kohn–Sham core level in the ground state, and the screening part is the rest, which is negative where the electrons screen the hole better than at the reference. The final state is the one that an SCF with a closed shell reached, and there are no satellites, widths or intensities. Few atoms lie beside a dilute defect, so a shift doesn't show that its peak could be seen. A small v is a vacancy.", "lab_check": "This method missed its lab check, whose mark was a mean miss of 25%. On 36 shifts of a host's atom with one or two known bonds changed, r²SCAN's mean miss was 0.63 eV, or 56% of the measured shifts' mean size (59% in HSE06 and 52% in PBEsol). Of the 34 that were measured at 0.3 eV or more, it gave 33 the right sign and 1 almost no shift, but it gave the smaller shift of Si–H in silicon the wrong sign. All are lines of O, C, Si, Ge or As, so no metal's line was checked, and none was measured at a lone defect in a bulk crystal. They are of the same bond at a surface, at an interface or in a film, where its strain, screening and charge differ. Our shift was too large in 13 of the 14 where our defect was charged (mostly O–H), and too small in 15 of the 22 where it was neutral. On 6 shifts between two forms of a guest, mostly in heavily doped or implanted samples, r²SCAN's mean miss was 2.55 eV (89%), with every sign right. Most of that miss is from two shifts in SiO₂ between forms of opposite charge, which it made about 2.5 times too large.", "known_error": "In our tests in r²SCAN, a cell about twice as large moved 35 shifts at 16 charged defects by a mean 0.02 eV (1.5% of their mean size) and at most 0.08, and 12 shifts at 6 neutral ones by a mean 0.04 eV (6%) and at most 0.15, at a deep defect in silicon. A cutoff of 600 eV with harder PAW files for the light elements moved 20 shifts by a mean 0.01 eV (0.7%). Like atoms' core levels in the perfect cells differ by up to 0.04 eV, and mostly by under 0.01, so a shift of under 0.1 eV means little. Searching 47 defects again, with three times the random moves, found a state that was over 0.1 eV lower at 5 of their 154 stable charges (3%), all in oxides.", "lines": [{"line": "Sb 3d", "atom": "Sb1", "which": "the defect's own Sb", "neighbours_in_r²SCAN": "4 N at 2.09 to 2.67 Å", "Bader_charge_in_r²SCAN_e": 1.55, "against": "the line of Sb_Ga(+2) in the same crystal", "shift_eV": {"r²SCAN": -2.2, "HSE06": -2.21, "PBEsol": -2.11}, "agreement_between_methods": "The three methods agree on the sign. They span 0.10 eV, or 5% of their mean size.", "parts_in_r²SCAN_eV": {"initial_state": -2.17, "screening": -0.03}, "alignment_and_images_included_in_r²SCAN_eV": -0.64, "reference_sites_in_r²SCAN": [{"neighbours": "4 N at 1.99 to 2.00 Å", "Bader_charge_e": 2.34}]}, {"line": "N 1s", "atom": "N3", "which": "the N whose bonds the defect changes most, or one of several such, which is on or near a site of its own, 2.1 Å from the nearest part of the defect", "neighbours_in_r²SCAN": "3 Ga at 1.94 to 1.97 Å and 1 Sb at 2.09 Å", "Bader_charge_in_r²SCAN_e": -1.6, "against": "the line of N in the perfect crystal", "shift_eV": {"r²SCAN": 0.08, "HSE06": 0.1, "PBEsol": 0.05}, "agreement_between_methods": "The three methods agree that it's within 0.1 eV of zero. They span 0.05 eV.", "parts_in_r²SCAN_eV": {"initial_state": 0.35, "screening": -0.27}, "alignment_and_images_included_in_r²SCAN_eV": 0.09, "reference_sites_in_r²SCAN": [{"neighbours": "4 Ga at 1.95 Å", "Bader_charge_e": -1.61}]}, {"line": "N 1s", "atom": "N5", "which": "of the N at and around the defect, the one with the largest initial-state shift, which is on or near a site of its own, 2.7 Å from the nearest part of the defect", "neighbours_in_r²SCAN": "4 Ga at 1.89 to 2.22 Å", "Bader_charge_in_r²SCAN_e": -1.63, "against": "the line of N in the perfect crystal", "shift_eV": {"r²SCAN": -1.4, "HSE06": -1.45, "PBEsol": -1.27}, "agreement_between_methods": "The three methods agree on the sign. They span 0.18 eV, or 13% of their mean size.", "parts_in_r²SCAN_eV": {"initial_state": -1.22, "screening": -0.18}, "alignment_and_images_included_in_r²SCAN_eV": 0.09, "reference_sites_in_r²SCAN": [{"neighbours": "4 Ga at 1.95 Å", "Bader_charge_e": -1.61}]}], "structure_in_r²SCAN": {"shape": "One Sb lies on a 4-fold site of Ga, with 4 N at 2.09 to 2.67 Å. Of the host's other atoms, these have drawn together: Ga–N from 3.23 to 2.22 Å.", "largest_force_eV_per_Å": 0.04, "triplet_above_the_closed_shell_at_this_structure_and_k_point_eV": 1.82, "nearest_and_most_shifted_atoms": {"columns": "atom, x, y and z (Å from the defect's middle), Bader charge (e), and initial-state shift (eV; Ga 2p, N 1s and Sb 3d) from its own site in the perfect crystal, or for one of the defect's own atoms from its reference", "rows": ["Sb1 0.000 0.000 0.000 +1.55 -2.17", "N2 0.001 -1.909 -0.858 -1.60 +0.34", "N3 1.658 0.955 -0.852 -1.60 +0.35", "N4 -1.656 0.954 -0.857 -1.60 +0.35", "N5 0.003 0.000 2.671 -1.63 -1.22", "Ga6 -1.604 -2.776 -0.113 +1.61 +0.22", "Ga7 -1.602 2.778 -0.107 +1.61 +0.21", "Ga8 1.604 -2.779 -0.103 +1.61 +0.21", "Ga9 -3.210 -0.002 -0.111 +1.61 +0.22", "Ga10 1.610 2.778 -0.102 +1.61 +0.21", "Ga11 3.213 0.003 -0.104 +1.61 +0.22", "Ga12 -1.633 0.944 2.612 +1.60 -0.15", "Ga13 0.003 -1.889 2.613 +1.60 -0.15", "Ga14 1.639 0.944 2.617 +1.60 -0.15", "Ga15 1.611 0.930 -2.792 +1.62 +0.11", "Ga16 -1.615 0.925 -2.796 +1.62 +0.11", "Ga17 -0.001 0.000 4.886 +1.67 -0.42", "N18 -1.695 0.978 4.554 -1.62 -0.50", "N19 0.001 -1.957 4.554 -1.62 -0.51", "N20 1.697 0.977 4.558 -1.62 -0.51"]}, "references": {"Sb_Ga(+2)": "One Sb lies on a 4-fold site of Ga, with 4 N at 1.99 to 2.00 Å."}, "primitive_cell_Å": ["3.1839 0.0000 0.0000", "-1.5920 2.7574 0.0000", "0.0000 0.0000 5.1846"], "supercell_matrix": [[3, -1, 1], [-2, -3, 2], [1, -2, -2]], "nearest_image_Å": 12.6}, "run_times": ["r²SCAN relaxation in VASP, with core levels and a triplet's single point, 2 runs (156 atoms): 874 to 1,523 s each on 16 vCPUs (Intel Xeon).", "r²SCAN relaxation of the perfect cell in VASP, with core levels (156 atoms): 701 s on 16 vCPUs (AMD EPYC).", "r²SCAN single point in VASP, and its Bader charges in critic2, 3 runs (156 atoms): 487 to 772 s each on 16 vCPUs (AMD EPYC).", "r²SCAN single points without a core hole and with each, in VASP, from a semilocal warm-up, 3 runs (156 atoms): 850 to 1,730 s each on 16 vCPUs (AMD EPYC, Intel Xeon).", "HSE06 single point without a core hole, in VASP, from a semilocal warm-up, 3 runs (156 atoms): 2,814 to 4,240 s each on 16 vCPUs (AMD EPYC).", "HSE06 single point with a core hole, in VASP, from a semilocal warm-up, 5 runs (156 atoms): 1,786 to 4,461 s each on 16 vCPUs (AMD EPYC, Intel Xeon).", "PBEsol single points without a core hole and with each, in VASP, from a semilocal warm-up, 3 runs (156 atoms): 486 to 1,124 s each on 16 vCPUs (AMD EPYC).", "PBEsol single point without a core hole, in VASP, from a semilocal warm-up (156 atoms): 181 s on 16 vCPUs (Intel Xeon)."]}